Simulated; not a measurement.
{"formula": "Ba4La2RuSbO12", "space_group": "C2/m", "property": "vacancy", "of": {"defect": "Ba vacancy", "site": ["Ba", "4i", 0.3707, 0, 0.1155], "charge": 0}, "method": {"name": "r²SCAN supercell, relaxed in a fixed cell", "program": "dft", "known_error": "In 25 pure metals the vacancy's energy was 0.3 eV from the measured one on average and up to 1.1 eV off, and five vacancies other than O's in compounds with a gap were 0.2 to 1.1 eV too low; no alloy or metallic compound was checked, and of magnetic compounds only two oxides, whose O vacancies were 0.3 and 0.9 eV too high."}, "notes": ["It is in an antiferromagnetic supercell of 80 atoms that repeats every 10.6 Å.", "In the compound the chemical potential of Ba is at most its element's, and wherever it is lower, the vacancy costs less by as much.", "Only the neutral defect was calculated, though in a crystal with a gap a charged one may cost less.", "An element's sites are numbered in the order in which the structure lists them.", "The values leave out spin–orbit coupling.", "The remaining notes are on the crystal's structure and ground state.", "The magnetic orders were compared without spin–orbit coupling, which is strong on Ru, and can change which is lowest.", "r²SCAN can choose the wrong magnetic order, or give one to a crystal that really has none."], "caution": "Some of these results are doubtful; see the notes after them.", "structure": {"cell": {"a": 10.494, "b": 6.062, "c": 10.58, "beta": 108.97}, "sites": [["Ba", "4i", 0.1222, 0, 0.371], ["Ba", "4i", 0.3707, 0, 0.1155], ["La", "4i", 0.2511, 0, 0.7482], ["Ru", "2a", 0, 0, 0], ["Sb", "2d", 0, 0.5, 0.5], ["O", "4i", 0.0932, 0, 0.8659], ["O", "4i", 0.4212, 0, 0.6479], ["O", "8j", 0.1245, 0.2279, 0.1009], ["O", "8j", 0.131, 0.2678, 0.5952]], "relaxed_in": "r²SCAN", "starting_structure": "a calculated one from the Materials Project"}, "values": {"formation_energy_with_its_atom_put_in_its_element_eV": 7.8, "the_same_with_no_atom_moved_eV": 9.19, "element_as": "bcc Ba (space group Im-3m)", "change_of_net_moment_muB": 0.0}, "ground_state": {"method": "r²SCAN", "program": "dft", "energy_above_hull_meV_per_atom": 0, "magnetic_order": "antiferromagnetic"}, "notes_on_the_results": {"notes": ["Of the sites that DFT relaxed, the cheapest is Ba2.", "Relaxing moves the nearest atoms: 10 O by 0.08 to 0.35 Å outwards. The only distance that shortens by 0.4 Å or more, to under 3.6 Å, is Ba–O, from 3.53 to 3.10 Å.", "The crystal's gap in r²SCAN is 1.54 eV, and the vacancy leaves 2.0 empty states in it, about 1.0 eV above the valence band, and 2.0 empty states about 0.2 eV above the valence band. Further empty levels lie down to about 0.2 eV under the conduction band.", "Many real oxides, nitrides and halides trap a hole on one or two anions beside a cation's vacancy, and a functional without exact exchange tends to spread it. So such a vacancy's empty levels may lie much deeper in the gap, and nothing here shows that it is a shallow acceptor.", "A learned potential (PET-OMat) gave DFT its first guesses, and found no other low minimum by pushing the atoms around this vacancy. From the undistorted crystal, DFT reached the same energy. Eight further starting structures for DFT had a new bond between two of the vacancy's anions. Those gave no clearly lower form. Also relaxed: Ba1 from its first guess, 0.12 eV higher (its largest move is O's 0.26 Å); Ba2 from a starting structure with bonded anions, 1.08 eV higher (its largest move is O's 0.84 Å and its shortest new contact is O–O at 1.45 Å); Ba2 from a starting structure with bonded anions, 1.18 eV higher (its largest move is O's 0.97 Å and its shortest new contact is O–O at 1.45 Å); Ba1 from a starting structure with bonded anions, 1.26 eV higher; Ba1 from a starting structure with bonded anions, 1.37 eV higher; Ba1 from a starting structure with bonded anions, 1.67 eV higher.", "The remaining notes are on the crystal's structure and ground state.", "The crystal's relaxation began in space group P-1 with 20 atoms in the primitive cell, and ended within 0.03 Å of the higher symmetry of space group C2/m.", "A non-collinear magnetic order, of which none was calculated, is likely to be lower.", "Without a U, the gap in r²SCAN of a compound with moments on an open d shell can be several times too narrow."]}, "run_times": {"this_property": ["The learned potential PET-OMat, relaxations of a supercell with a vacancy (79 atoms, 2 defect positions): 2.7 min on 16 vCPUs (AMD EPYC).", "r²SCAN relaxation in a fixed cell, 12 runs (8 k-points, spin-polarised): from 92 s (80 atoms, 5 steps) to 5.7 min (79 atoms, 17 steps) on 16 vCPUs (AMD EPYC), summing to 31 min.", "r²SCAN single point, 9 runs (spin-polarised): from 16 s (40 atoms, 16 k-points) to 2.4 min (79 atoms, 18 k-points) on 16 vCPUs (AMD EPYC), summing to 11 min.", "Together these used 12 vCPU-hours.", "Its runs, timed or not, include those on the perfect crystal, but not any shared ones behind its element's energy."]}}